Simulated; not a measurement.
{"material": "amorphous Sn₅₄Zn₄₆ oxide", "nominal_atomic_percent": {"O": 60.63, "Sn": 21.26, "Zn": 18.11}, "how_its_cells_were_made": "The learned potential PET-MAD-S 1.6 cooled 6 melts of about 99 atoms (starting temperature 3200 to 3700 K) at 71 to 230 K/ps, with its pressure corrected to DFT's, to 45% of their starting temperature, and then to 300 K in a few ps. VASP, in r²SCAN+rVV10 without spin, then relaxed each glass's atoms and volume at 0 K. Springs kept the hot anions from pairing. So fast a quench leaves more disorder than a real glass has, and the composition may really crystallise or unmix.", "cell": "Number 1 of 6. One cell's values scatter about the glass's.", "atoms_in_the_cell": {"O": 60, "Sn": 21, "Zn": 18}, "structure": {"method": "A learned potential's quench, last relaxed in r²SCAN+rVV10 by our DFT code.", "cubic_cell_side_angstrom": 10.703, "positions_angstrom": {"O": [[7.56, 3.4, 9.71], [4.76, 10.57, 7.53], [10.18, 10.2, 1.74], [7.28, 2.96, 3.7], [2.81, 6.84, 5.21], [2.5, 9.54, 9.71], [1.81, 1.42, 0.83], [0.16, 7.34, 0.97], [3.79, 3.47, 10.47], [0.44, 6.14, 6.29], [1.22, 8.74, 6.72], [7.33, 5.84, 6.52], [10.25, 0.25, 5.91], [8.08, 7.94, 2.08], [9.05, 7.73, 4.52], [0.85, 8.63, 3.78], [2.83, 8.77, 1.7], [6.94, 5.94, 3.57], [7.77, 6.42, 10.46], [6.87, 1.88, 1.4], [7.35, 0.22, 7.09], [1.75, 0.88, 3.93], [7.59, 0.1, 9.85], [3.48, 6.1, 2.85], [3.91, 2.91, 6.67], [5.76, 8.0, 5.54], [3.89, 7.66, 7.6], [4.31, 3.29, 2.34], [1.83, 2.39, 8.84], [1.83, 4.32, 1.31], [10.67, 0.23, 8.91], [9.15, 4.68, 5.31], [0.89, 7.41, 9.05], [9.21, 8.74, 9.63], [2.06, 0.7, 6.62], [4.75, 0.72, 10.54], [7.23, 9.97, 4.21], [5.39, 2.38, 8.6], [5.17, 5.35, 8.53], [4.83, 1.37, 4.94], [9.33, 5.75, 8.09], [10.62, 4.92, 10.18], [5.35, 8.67, 10.44], [5.27, 8.54, 2.95], [9.8, 3.01, 8.15], [5.12, 5.04, 5.49], [2.23, 3.7, 4.19], [2.26, 5.05, 7.96], [9.7, 1.89, 0.64], [6.48, 7.72, 8.31], [10.15, 2.41, 3.33], [5.63, 5.57, 0.91], [8.92, 8.61, 7.01], [4.56, 0.49, 2.43], [7.02, 3.04, 6.44], [8.94, 4.54, 1.63], [3.33, 9.52, 4.76], [3.37, 6.48, 10.52], [0.83, 3.04, 6.14], [0.21, 5.58, 3.39]], "Sn": [[3.4, 7.97, 3.46], [7.08, 4.48, 4.97], [7.03, 7.95, 3.87], [1.32, 10.08, 5.22], [0.13, 3.91, 4.46], [5.47, 6.52, 6.86], [2.05, 6.97, 7.29], [9.64, 6.72, 9.85], [6.51, 1.77, 10.14], [9.94, 8.41, 2.54], [0.28, 1.56, 7.4], [8.55, 2.69, 2.13], [9.16, 6.66, 6.27], [2.74, 2.1, 5.28], [3.7, 1.8, 1.16], [2.03, 7.92, 0.06], [3.73, 4.99, 1.22], [5.71, 1.54, 6.81], [5.76, 6.75, 10.01], [7.61, 9.37, 8.42], [3.76, 3.73, 8.47]], "Zn": [[5.68, 2.11, 3.13], [5.29, 10.35, 4.07], [7.96, 3.95, 7.88], [8.49, 10.26, 5.61], [0.14, 5.21, 1.52], [1.43, 3.36, 10.46], [9.42, 3.38, 10.12], [0.97, 6.83, 4.53], [0.56, 1.05, 2.33], [7.49, 5.83, 1.66], [4.34, 9.17, 6.38], [1.73, 0.57, 9.75], [0.33, 4.54, 7.83], [4.82, 9.6, 1.3], [3.52, 5.06, 4.5], [4.36, 9.87, 9.24], [10.66, 9.13, 8.14], [9.42, 0.0, 10.68]]}}, "density": {"method": "The volume that VASP's r²SCAN+rVV10 gave after the learned potential's quench.", "known_error": "It was 4% from the measured density (root mean square) in 45 oxide glasses and dense films.", "g_per_cm3": 6.27}, "thermal_conductivity": {"method": "Calculated by the harmonic theory of Allen and Feldman, in r²SCAN+rVV10 without spin, by our plane-wave PAW DFT code. That relaxed the cell's atoms again at its volume, to 0.003 eV/Å, and found its force constants by perturbation theory, at 500 eV and Γ. They were interpolated to 4×4×4 wavevectors, with the long-ranged forces of the Born charges. A mode's diffusivity sums its couplings to the others by the heat flux, and we gave that sum's delta function a Gaussian's standard deviation of 1 meV, which is four spacings of the lower half of the modes. The modes have Bose–Einstein statistics, and the structure is frozen at every temperature. Anharmonicity, the long free paths of sound waves, any electrons' heat and a film's interfaces are left out.", "known_error": "It usually reads low, and it failed its check on films. For about 55 bulk oxide glasses at room temperature, it gave a median 0.8 of the measured value, and 0.65 to 1.1 for eight in ten. About a quarter of those were measured as diffusivities, which we multiplied by our own heat capacities. For 19 oxide and nitride films the median was 0.8 too, but that range was 0.5 to 1.6, and it predicted the changes between one laboratory's films no better than assuming none. In–Zn and In–Ga–Zn oxides read 0.45 to 0.75, and no oxide of Hf or Zr could be checked. Other temperatures are nearly unchecked, and the cold values can be much lower still, as Si₃N₄'s was at 100 K.", "at_300_k_w_per_m_k": 0.834, "along_x_y_and_z_at_300_k_w_per_m_k": [0.794, 0.822, 0.886], "by_temperature_w_per_m_k": {"100 K": 0.466, "150 K": 0.614, "200 K": 0.715, "250 K": 0.785, "300 K": 0.834, "400 K": 0.894, "500 K": 0.927, "600 K": 0.946}}, "dielectric_response": {"method": "Perturbation theory in r²SCAN+rVV10 by our DFT code, on a shifted 2×2×2 mesh, with the ions' part from the harmonic modes at Γ. One soft mode can dominate that part in a cell.", "known_error": "These weren't themselves checked against measurements. In 356 oxide cells both constants were a median 2% above those of a method in VASP, whose static constant erred by about 25% against measured oxides. That one was 1.6 to 1.8 times too high for five of nine films with much La or Zr, and only 0.4 to 0.6 of the four highest measured constants, those of Nb₂O₅, SrTa₂O₆, LaLuO₃ and a bismuth borate.", "electronic_dielectric_constant": 4.33, "static_dielectric_constant": 15.2, "mean_born_charges_e": {"O": -2.07, "Sn": 4.04, "Zn": 2.19}}, "notes_on_the_results": {"remarks": ["1 of the 6 melts showed Bragg peaks at first, and ended amorphous only when cooled again, faster."]}, "run_times": ["r²SCAN+rVV10 relaxation, perturbation theory with a field and Allen–Feldman sums in our DFT code (99 atoms): 734 s on 16 vCPUs (AMD EPYC)."]}